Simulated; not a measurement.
{"formula": "Zn3Mn3(AsO4)4", "space_group": "P2_1/c", "property": "electric field gradients and quadrupole couplings", "method": {"name": "r²SCAN+U (U = 1.7 eV on Mn)", "program": "dft", "known_error": "In our tests on 74 crystals, none a known magnet or with a U, 83 quadrupole couplings lay typically 10% from the measured ones, but small ones can be far off, and in four salts with nearly degenerate d orbitals Fe's Mössbauer splittings were mostly 1.6 to 3 times too large."}, "notes": ["The gradients are for atoms at rest. Vzz is the tensor's principal value of largest size. A coupling is the size of eQVzz/h, for the isotope's tabulated quadrupole moment Q (Stone, IAEA, INDC(NDS)-0833, 2021). A site's number counts its element's sites in the structure's order.", "The gradients are those of the magnetic state, whose order, uneven filling of the orbitals or slight distortion can give a site a gradient or an asymmetry that the structure's symmetry forbids. Where it makes a site's atoms differ, the largest is given. An NQR line leaves out the hyperfine field of that order, which would split it.", "The remaining notes are on the crystal's structure and ground state.", "In our tests on oxides of divalent Mn or Ni, the gap in r²SCAN with a U was mostly too narrow, by up to 1.8 eV.", "r²SCAN+U can choose the wrong magnetic order, or give one to a crystal that really has none."], "caution": "Some of these results are doubtful; see the notes after them.", "structure": {"cell": {"a": 8.439, "b": 5.286, "c": 15.87, "beta": 109.5}, "sites": [["Zn", "2a", 0, 0, 0], ["Zn", "4e", 0.2867, 0.0887, 0.2774], ["Mn", "2d", 0.5, 0, 0.5], ["Mn", "4e", 0.2118, 0.5317, 0.3775], ["As", "4e", 0.0323, -0.0017, 0.6437], ["As", "4e", 0.4149, 0.5201, 0.6084], ["O", "4e", 0.0089, 0.6838, 0.6224], ["O", "4e", 0.0822, 0.1807, 0.5713], ["O", "4e", 0.1579, 0.5862, 0.8462], ["O", "4e", 0.1787, 0.0686, 0.745], ["O", "4e", 0.2532, 0.5935, 0.5151], ["O", "4e", 0.3831, 0.5845, 0.7037], ["O", "4e", 0.4266, 0.2291, 0.8943], ["O", "4e", 0.4942, 0.7416, 0.8985]], "relaxed_in": "r²SCAN+U (U = 1.7 eV on Mn)", "starting_structure": "a calculated one from the Materials Project"}, "values": {"sites": {"Zn1": {"Vzz_1e21_V_per_m2": -3.42, "asymmetry": 0.39, "isotope": "67Zn", "quadrupole_coupling_size_MHz": 10.1, "highest_NQR_line_MHz": 2.94}, "Zn2": {"Vzz_1e21_V_per_m2": -7.03, "asymmetry": 0.64, "isotope": "67Zn", "quadrupole_coupling_size_MHz": 20.7, "highest_NQR_line_MHz": 5.83}, "Mn1": {"Vzz_1e21_V_per_m2": 15.1, "asymmetry": 0.3, "isotope": "55Mn", "quadrupole_coupling_size_MHz": 120, "highest_NQR_line_MHz": 35.5}, "Mn2": {"Vzz_1e21_V_per_m2": 4.34, "asymmetry": 0.76, "isotope": "55Mn", "quadrupole_coupling_size_MHz": 34.6, "highest_NQR_line_MHz": 9.53}, "As1": {"Vzz_1e21_V_per_m2": -7.11, "asymmetry": 0.91, "Vzz_axis": "at 22° to its shortest bond (to O)", "isotope": "75As", "quadrupole_coupling_size_MHz": 53.5, "highest_NQR_line_MHz": 30.2}, "As2": {"Vzz_1e21_V_per_m2": 8.16, "asymmetry": 0.56, "Vzz_axis": "towards a neighbouring O", "isotope": "75As", "quadrupole_coupling_size_MHz": 61.3, "highest_NQR_line_MHz": 32.3}, "O1": {"Vzz_1e21_V_per_m2": 14.0, "asymmetry": 0.17, "isotope": "17O", "quadrupole_coupling_size_MHz": 8.64, "highest_NQR_line_MHz": 2.58}, "O2": {"Vzz_1e21_V_per_m2": 14.9, "asymmetry": 0.34, "isotope": "17O", "quadrupole_coupling_size_MHz": 9.23, "highest_NQR_line_MHz": 2.71}, "O3": {"Vzz_1e21_V_per_m2": 11.2, "asymmetry": 0.59, "isotope": "17O", "quadrupole_coupling_size_MHz": 6.94, "highest_NQR_line_MHz": 1.96}, "O4": {"Vzz_1e21_V_per_m2": 12.6, "asymmetry": 0.44, "isotope": "17O", "quadrupole_coupling_size_MHz": 7.77, "highest_NQR_line_MHz": 2.25}, "O5": {"Vzz_1e21_V_per_m2": 13.0, "asymmetry": 0.26, "isotope": "17O", "quadrupole_coupling_size_MHz": 8.05, "highest_NQR_line_MHz": 2.38}, "O6": {"Vzz_1e21_V_per_m2": 14.5, "asymmetry": 0.39, "isotope": "17O", "quadrupole_coupling_size_MHz": 8.97, "highest_NQR_line_MHz": 2.62}, "O7": {"Vzz_1e21_V_per_m2": 9.98, "asymmetry": 0.24, "isotope": "17O", "quadrupole_coupling_size_MHz": 6.18, "highest_NQR_line_MHz": 1.83}, "O8": {"Vzz_1e21_V_per_m2": 12.8, "asymmetry": 0.15, "isotope": "17O", "quadrupole_coupling_size_MHz": 7.95, "highest_NQR_line_MHz": 2.37}}}, "ground_state": {"method": "r²SCAN+U", "program": "dft", "energy_above_hull_meV_per_atom": 37, "magnetic_order": "antiferromagnetic"}, "notes_on_the_results": {"notes": ["By Löwdin's projections, As1's p orbital along the axis of Vzz holds 0.66 electrons, and the two across it 0.67 each on average; As2's p orbital along the axis of Vzz holds 0.67 electrons, and the two across it 0.66 each on average. These counts move charge from anions to cations, so they compare only between sites with like neighbours, and to about 0.03 electron. In our tests an imbalance of under 0.2 electron followed the gradient poorly.", "Where the asymmetry is near 1, Vzz's sign and axis say little."]}, "run_times": {"this_property": ["r²SCAN+U single point with electric field gradients (104 atoms, 36 k-points, spin-polarised): 24 min on 32 vCPUs (Intel Xeon).", "r²SCAN+U single point (104 atoms, 36 k-points, spin-polarised): 17 min on 32 vCPUs (Intel Xeon).", "Together these used 22 vCPU-hours."]}}